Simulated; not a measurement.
{"formula": "Mn4SbSe8", "space_group": "R-3m", "property": "magnetocrystalline anisotropy and orbital moments", "method": {"name": "r²SCAN with spin–orbit coupling, in the projected form, by second variation, summed by tetrahedra, without the spins' canting", "program": "dft", "known_error": "On 20 ferromagnetic metals in our tests, given their measured structures and orders, it had the measured easy direction for 16 and the anisotropy constant within a factor of two for 10, but another order can reverse its sign. r²SCAN has no unique form for spins that can tilt. On 60 random magnets with small cells, in the DFT code but with smearing, older PAW data and coarser k-meshes, the spin–orbit part in its multicollinear form, which we trust less, differed from the projected form's by a median of 21%, and had the other sign for 6."}, "notes": ["The anisotropy is for 0 K, and includes the dipolar energy. We haven't tested the orbital moments against measurements.", "An element's sites are numbered as they come in the structure.", "The remaining notes are on the crystal's structure and ground state.", "Without a U, r²SCAN can turn an insulating sulfide or selenide with moments into a metal, as r²SCAN did GaV₄S₈ in our tests, though most such metals had no gap in HSE06 either.", "r²SCAN can give a metal moments that are too large, or that the real one lacks, and can choose the wrong order."], "caution": "The crystal's structure or ground state is in some doubt; see the notes after the results.", "structure": {"cell": {"a": 7.396, "c": 19.645}, "sites": [["Mn", "3a", 0, 0, 0], ["Mn", "9e", 0.5, 0, 0], ["Sb", "3b", 0, 0, 0.5], ["Se", "6c", 0, 0, 0.2642], ["Se", "18h", 0.1662, 0.8338, 0.5931]], "relaxed_in": "r²SCAN", "starting_structure": "a calculated one from the Alexandria database"}, "values": {"anisotropy_constant_MJ_per_m3": -0.058, "anisotropy_energy_meV_per_magnetic_atom": -0.028, "easy_plane_at_right_angles_to": "c", "direction_is_clear_of_the_k_point_error": true, "field_that_turns_it_out_of_the_plane_T": 0.26, "spin_magnetisation_T": 0.56, "orbital_moments_μB": {"spins along c": {"Mn1": 0.021, "Mn2": 0.025, "Sb": -0.014, "Se1": 0.015, "Se2": 0.013}, "spins along a": {"Mn1": 0.02, "Mn2": 0.024, "Sb": -0.013, "Se1": 0.019, "Se2": 0.015}}}, "ground_state": {"method": "r²SCAN", "program": "dft", "energy_above_hull_meV_per_atom": 52, "magnetic_order": "ferromagnetic"}, "notes_on_the_results": {"notes": ["Spin–orbit coupling is added to the collinear state by second variation. In r²SCAN the spin moments within atomic spheres are Mn1 4.13, Mn2 3.69, Sb 0.14, Se1 −0.20, Se2 −0.11 μB.", "The spins lie in the plane at right angles to c. Along c they cost 0.0280 meV per magnetic atom more, so K = −0.058 MJ/m³, to within about 0.020 from the k-points and how they are summed.", "In meV per magnetic atom, the energy along a less that along c is made of +0.030 from spin–orbit coupling in second variation with smearing, +0.006 from removing the smearing and −0.064 from the dipolar fields between the atoms (without a sample's shape). Half the change in each element's spin–orbit energy is Mn +0.061, Sb +0.005, Se −0.025. That splits what two elements cause together equally between them, and would add up to the first part if second order were exact. Here the shares add up to +0.041, which is far from it, so they are at best a rough guide to which element causes the anisotropy.", "Orbital moments are means over a site's atoms, projected on orthogonalised (Löwdin) atomic orbitals, in second variation, and positive where parallel to the atom's spin.", "As a magnet it has no easy axis, and so no magnetic hardness.", "The dipolar part is summed over the spin density of the run without spin–orbit coupling. It leaves out each atom's field on itself, taking an atom to be all the points that lie nearest to it. With touching spheres as the atoms, it would be −0.063 meV per magnetic atom, in place of −0.064.", "In its projected form, r²SCAN sees the spin density only along the direction that is being tested, so a tilt of the spins away from that direction has no exchange field. Symmetry lets the spins cant when they lie along some of these directions. The projected form leaves out the energy of that canting, which can exceed the whole anisotropy, and reverse its sign.", "The finest k-mesh has 1,000 points. The directions' energies are summed on it by tetrahedra, which have no smearing but converge more slowly with the k-mesh. The density, the spin and orbital moments and the elements' shares have a Gaussian smearing of 0.1 eV. The PAW data and the cutoff, of 528 eV, are the defaults of the DFT code.", "The remaining notes are on the crystal's structure and ground state.", "The Mn ions lie on a symmetry axis and, by a rough count from the net moment, may have their d level partly filled, and no run started from a Jahn–Teller distortion that alternates from ion to ion. So r²SCAN could have missed a gap that needs such a distortion, or an order of the orbitals or charges."]}, "run_times": {"this_property": ["r²SCAN single point (13 atoms, 5×5×5 k-mesh, spin-polarised): 24 s on 4 vCPUs (Intel Xeon).", "NumPy and SciPy, dipolar sum over the spin density: 14 s on 4 vCPUs (Intel Xeon).", "r²SCAN single point with force-theorem magnetic anisotropy, continued from the converged state (13 atoms, 5×5×5 k-mesh, 10×10×10 k-mesh for the non-self-consistent bands, spin-polarised): 4.8 min on 4 vCPUs (Intel Xeon).", "Together these used 22 vCPU-minutes."]}}